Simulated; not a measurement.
{"formula": "LiBeN", "space_group": "P2_1/c", "property": "point defect", "of": {"defect": "Li on Be's site"}, "method": {"name": "DD-RSH-CAM supercell at one k-point, with the atoms held where r²SCAN left them after a search in PBEsol, and corrected for its size", "program": "VASP 6.6.1, with our DFT code for the band gap and the permittivities, and pydefect 0.10.1 for the correction"}, "notes": ["Charges from +1 to −1 were calculated, in a supercell of 96 atoms whose images lie 9.8 Å apart. There, at one mean-value k-point, away from Γ, VASP relaxed eleven defect structures with PBEsol, and then, with r²SCAN, the best at each charge that the defect held. A relaxation stops, often at its first step in the second functional, once it is predicted to gain under 4 meV more in the first or 8 meV in the second, and that gain is counted. One that runs out of steps may have up to 50 meV left. The size correction (after Kumagai and Oba) uses a static permittivity of 7.2 to 10.4 by axis.", "VASP then ran DD-RSH-CAM on four of the defect's structures and on the perfect cell, with the atoms held. Those are the states that were stable in r²SCAN or might become so, and the hybrid hasn't tested any other charge. The valence-band top is the perfect cell's highest level, moved by r²SCAN's step from its k-point to the true top, and the gap of 5.0 eV is DD-RSH-CAM's by our DFT code. DD-RSH-CAM's share of exact exchange falls from 100% at short range to 24% at long range, which is the inverse of the crystal's electronic permittivity, and is half way between at 0.4 Å.", "Each charge's spin was chosen at a k-point that splits degenerate levels, and in PBEsol unless another came close there, so a higher one may be the true one. Only the nearest neighbours are listed, so longer bonds may be left out.", "The remaining notes are on the crystal's structure and ground state.", "The gap in r²SCAN is typically 20 to 30% too narrow, by our tests."], "caution": "Some of these results are doubtful; see the notes after them.", "values": {"host_band_gap_eV": 4.96, "stable_charges": [1, 0, -1], "transition_levels": [{"charges": "+1/0", "above_valence_band_eV": 0.96, "below_conduction_band_eV": 4.0}, {"charges": "0/-1", "above_valence_band_eV": 1.59, "below_conduction_band_eV": 3.37}]}, "structure": {"cell": {"a": 4.518, "b": 4.722, "c": 5.777, "beta": 125.09}, "sites": [["Li", "4e", 0.1763, 0.042, 0.4119], ["Be", "4e", 0.4189, 0.6073, 0.6071], ["N", "4e", 0.3482, 0.6958, 0.3001]], "relaxed_in": "r²SCAN", "starting_structure": "a measured one from the Crystallography Open Database"}, "ground_state": {"method": "r²SCAN", "program": "our DFT code", "energy_above_hull_meV_per_atom": 0, "magnetic_order": "none"}, "notes_on_the_results": {"notes": ["As the Fermi level rises through the gap, the defect's charge goes from +1 to 0, then −1. (+1/0) lies 0.96 eV above the valence-band top and 4.00 eV below the conduction-band bottom. (0/−1) lies 1.59 eV above the valence-band top and 3.37 eV below the conduction-band bottom.", "Counting from the valence-band top, the study from r²SCAN's energies, in HSE06's gap of 3.9 eV, has (+1/0) unsettled at 0.58 eV; (0/−1) at 1.26 eV. That puts (0/−1) 2.64 eV below HSE06's conduction-band bottom. That study's energy at a charge of 0 isn't plain r²SCAN's, whose self-interaction tends to spread a carrier. The trapped hole's energy is taken from its orbital, as calculated in the same structure without that carrier.", "At a charge of −1, it has 3 N at 1.83 to 1.91 Å and 1 Be at 2.11 Å, where Be had 3 N at 1.62 to 1.67 Å and 1 Be at 2.03 Å, and lies 0.4 Å off the site. At a charge of 0, with one unpaired electron and 65% of the atoms' spin on one N, it has 3 N at 1.86 to 1.98 Å and 1 Be at 2.18 Å, where Be had 3 N at 1.62 to 1.67 Å and 1 Be at 2.03 Å, and lies 0.6 Å off the site. At a charge of +1, with two unpaired electrons and 72% of the atoms' spin on three N, it has 3 N at 1.89 to 1.97 Å and 1 Be at 2.21 Å, where Be had 3 N at 1.62 to 1.67 Å and 1 Be at 2.03 Å, and lies 0.7 Å off the site.", "At a charge of +1, DD-RSH-CAM leaves a force of 0.8 eV/Å, net of any in the perfect cell, on an atom, so that state might gain up to some tenths of an eV by relaxing. With self-interaction taken out, the study in r²SCAN traps a hole 1.26 eV from the valence-band top, at a charge of 0. Methods can differ by half an eV or more on such a carrier, even on one structure.", "The remaining notes are on the crystal's structure and ground state.", "Only estimates put some other structures of this formula higher, so one may still be lower. They rest partly on a stored DFT result in our DFT code's r²SCAN+rVV10, shifted by a fit to the scale of our DFT code's r²SCAN, and partly on structures that a learned potential relaxed, and DFT didn't."], "on_the_method": {"known_error": "This sort of defect wasn't checked systematically, but donors' levels deeper than 0.1 eV were 0.4 eV from measured ones on average, and anion vacancies' 0.2 eV."}}, "run_times": {"this_property": ["Our DFT code, r²SCAN DFPT permittivity and Born charges with their ground state (12 atoms, 90 k-points, further k-points of its own for the field's response): 8 s on 4 vCPUs (AMD EPYC).", "Our DFT code, RPA@r²SCAN dielectric matrix at one q-point with its ground state (12 atoms, 6 k-points, 905 empty bands, 150 eV screening cutoff): 9 s on 16 vCPUs (AMD EPYC).", "Our DFT code, DD-RSH-CAM single point (12 atoms, 48 k-points): 15 s on 16 vCPUs (AMD EPYC).", "Our DFT code, DD-RSH-CAM's screened stand-in single point with band energies (12 atoms, 48 k-points, bands at 1 k-point): 19 s on 16 vCPUs (AMD EPYC).", "Our DFT code, r²SCAN single point (12 atoms, 90 k-points): 7 s on 4 vCPUs (AMD EPYC).", "Our DFT code, HSE06 single point with band energies (12 atoms, 48 k-points, bands at 1 k-point): 16 s on 16 vCPUs (AMD EPYC).", "Our DFT code, r²SCAN single point with band energies (12 atoms, 180 k-points, bands at 4 k-points): 7 s on 4 vCPUs (AMD EPYC).", "Our DFT code, r²SCAN DFPT Γ-point phonons, permittivity and Born charges with their ground state (12 atoms, 90 k-points, further k-points of its own for the field's response): 19 s on 16 vCPUs (AMD EPYC).", "pydefect, finite-size charge corrections, 18 runs: 2 to 5 s each on 4 vCPUs (AMD EPYC), summing to 53 s.", "Its runs, timed or not, include those on the perfect crystal, and the semilocal search for the defect's structures."]}}